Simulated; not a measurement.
{"formula": "SrYbSi4N7", "space_group": "P6_3mc", "property": "relaxed structure and formation energy", "method": {"name": "r²SCAN", "program": "dft", "known_error": "On compounds other than oxides and halides in our tests, it missed measured formation enthalpies by 0.06 eV per atom and volumes by 1.6% on average."}, "notes": ["A learned potential took the relaxation's first steps, and DFT finished it. No distortion of lower symmetry was looked for, except any that an order of spins or orbitals brings, so the crystal may be unstable against one.", "The values with spin–orbit coupling rest on a further run, with no atom moved and the spins started along c. All the others leave it out.", "The hull is built from a list of measured and predicted phases of these elements, in the same method. Most of those were relaxed by a learned potential and then loosely by DFT, which in a few left the potential's cell as it was.", "A label such as Si1 counts that element's sites, in the structure's order.", "The formation energy is relative to fcc Sr (ferromagnetic in r²SCAN, unlike the real metal; the moments lower that metal by about 8 meV per Sr atom), fcc Yb, diamond Si and N₂ molecules.", "Our list of phases has no other structure of this formula, so none was compared.", "r²SCAN binds trivalent Yb too weakly, by about 0.6 eV for each Yb atom beyond its usual error, and divalent YbCl₂ by 0.4, in our tests against measurement. It also puts Yb's filled 4f levels too high, which narrows the gap of a compound of divalent Yb or closes it.", "Beside the open 4f shell of trivalent Ce, Eu or Yb, the gap in r²SCAN usually opens at the 4f levels, and was 4 to 8 times too narrow in our tests on five oxides.", "r²SCAN can choose the wrong magnetic order, or give one to a crystal that really has none."], "caution": "Some of these results are doubtful; see the notes after them.", "structure": {"cell": {"a": 5.981, "c": 9.756}, "sites": [["Sr", "2b", "1/3", "2/3", 0], ["Yb", "2b", "1/3", "2/3", 0.3707], ["Si", "2a", 0, 0, 0.4464], ["Si", "6c", 0.1737, 0.8263, 0.6804], ["N", "2a", 0, 0, 0.2556], ["N", "6c", 0.154, 0.846, 0.5065], ["N", "6c", 0.4893, 0.5107, 0.7337]], "relaxed_in": "r²SCAN", "before_relaxation": {"source": "a calculated one from the Materials Project", "space_group": "P6_3mc", "cell": {"a": 6.084, "c": 9.865}, "sites": [["Sr", "2b", "1/3", "2/3", 0], ["Yb", "2b", "1/3", "2/3", 0.3658], ["Si", "2a", 0, 0, 0.4439], ["Si", "6c", 0.1742, 0.8258, 0.6781], ["N", "2a", 0, 0, 0.2554], ["N", "6c", 0.1508, 0.8492, 0.5056], ["N", "6c", 0.4883, 0.5117, 0.7262]]}}, "values": {"formation_energy_eV_per_atom": -1.412, "energy_above_hull_meV_per_atom": 0, "cohesive_energy_eV_per_atom": 5.72, "band_gap_eV": 0.47, "gap_is_direct": true, "least_direct_gap_eV": 0.47, "density_g_per_cm3": 5.18, "volume_Å3_per_atom": 11.62, "magnetic_order": "ferromagnetic", "kind_of_order_is_decided_in_this_method": false, "net_moment_μB_per_formula_unit": 1.0, "formation_energy_with_spin_orbit_eV_per_atom": -1.421, "band_gap_with_spin_orbit_eV": 0.57, "dimensions_of_bonding": 3, "is_polar": true, "nearest_neighbours_Å": {"Si–N": 1.7, "Yb–N": 2.27, "Sr–N": 2.93}, "neighbours": {"Sr": "12 N (3 at 2.93, 6 at 2.99 and 3 at 3.06 Å) [SrN₁₂ anticuboctahedron]", "Yb": "6 N (3 at 2.27 and 3 at 2.28 Å) [YbN₆ octahedron]", "Si1": "4 N (3 at 1.70 and 1 at 1.86 Å) [SiN₄ tetrahedron]", "Si2": "4 N (1 at 1.71, 2 at 1.72 and 1 at 1.94 Å) [SiN₄ tetrahedron, uneven bonds]", "N1": "4 Si (1 at 1.86 and 3 at 1.94 Å)", "N2 and N3": "2 Si at 1.70 to 1.72 Å (113 to 117° apart), 1 Yb at 2.27 to 2.28 Å and 2 Sr at 2.93 to 3.06 Å"}, "shortest_distances_of_other_pairs_Å": {"Si–Si": 2.86, "Yb–Si": 3.44, "Sr–Si": 3.47, "Sr–Yb": 3.62}, "lowest_mixture_of_other_formulas": [{"formula": "Sr2Si5N8", "space_group": "Pmn2_1", "share_of_atoms": 0.577, "formation_energy_eV_per_atom": -1.392, "structure_is_from": "the Materials Project"}, {"formula": "Yb2SiN3", "space_group": "Cmce", "share_of_atoms": 0.231, "formation_energy_eV_per_atom": -1.574, "structure_is_by_analogy": true}, {"formula": "Si3N4", "space_group": "P6_3/m", "share_of_atoms": 0.179, "formation_energy_eV_per_atom": -1.283, "structure_is_from": "the Materials Project"}, {"formula": "N2", "space_group": "Pa-3", "share_of_atoms": 0.013, "formation_energy_eV_per_atom": -0.016, "structure_is_from": "the Materials Project"}], "energy_above_that_mixture_meV_per_atom": -15}, "notes_on_the_results": {"notes": ["Another state ties with parallel spins, which are shown by convention.", "The lowest orders that were compared lie within 1 meV per magnetic atom of each other, so in this method the crystal would order only below about 10 K, if at all, unless other pairs of spins couple more strongly.", "Through its 12 N, Sr shares faces with 4 Yb, edges with 12 Si, and corners with 12 Sr. Through its 6 N, Yb shares faces with 4 Sr, and corners with 12 Si. Through its 4 N, each Si shares edges with 3 Sr, and corners with 3 Yb and 6 Si (Si–N–Si 107 to 117°).", "The relaxed crystal is itself among the listed phases, one from the Materials Project, and the Materials Project or the COD lists a sample in its space group.", "The magnetic order is undecided, since the lowest states are too close to rank with confidence.", "The gap depends on the order: in r²SCAN and on the same k-points, another state, with opposed spins and no net moment, has a gap that is 0.11 eV wider.", "The band gap is direct, at M. Both edges of the gap belong to the minority spin."]}, "run_times": {"relaxation_and_ground_state": ["r²SCAN single point, 4 runs (26 atoms): from 19 s (144 k-points, light settings) to 55 s (48 k-points, spin-polarised, light settings) on 4 vCPUs (AMD EPYC), summing to 2.4 min.", "r²SCAN single point, 18 runs (spin-polarised): from 23 s (26 atoms, 144 k-points, light settings) to 9.1 min (52 atoms, 72 k-points, light settings) on 16 vCPUs (AMD EPYC), summing to 38 min.", "r²SCAN relaxation, 4 runs (spin-polarised): from 1.8 min (26 atoms, 144 k-points, 8 steps) to 14 min (52 atoms, 72 k-points, 6 steps) on 16 vCPUs (AMD EPYC), summing to 27 min.", "r²SCAN single point with band energies, 3 runs (26 atoms, spin-polarised): from 59 s (48 k-points, bands at 13 k-points) to 1.8 min (144 k-points, bands at 94 k-points) on 16 vCPUs (AMD EPYC), summing to 4.3 min.", "r²SCAN+SOC single point with band energies, 2 runs (26 atoms, 48 k-points): 3.8 min (bands at 13 k-points) and 17 min (with a search for the band edges over many further k-points) on 16 vCPUs (AMD EPYC).", "Together these used 24 vCPU-hours."]}}